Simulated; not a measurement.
{"step": "SiBrCl3* → SiCl3* + Br*", "face": "NbSi₂(10-12)", "about": "Part of a network of reactions for the thermal atomic layer deposition of NbSi2 on itself. The slab was cut from the crystal at rev-vdW-DF2's lattice (a = 4.810, c = 6.607 Å), and is 7.6 Å thick, with its lowest 52% of atoms held and Si outermost. In rev-vdW-DF2 it had the lowest surface energy, by only 1 to 3%, of 24 endings of 6 low-index faces that aren't polar, each in its smallest cell, at chemical potentials midway between those of the film's equilibria with its two neighbouring solids. In rev-vdW-DF2's tests of this slab with Cl, CO and an adatom, a finer k-mesh than the energies' moved an energy of adsorption by up to 0.006 eV (0.5%), a wider cell (where the site was the same) by 0.01 eV (1.0%), and more held layers by 0.03 eV (2.5%), where the percentages are of those energies' mean size.", "method": "Plane-wave PAW DFT in our DFT code. rev-vdW-DF2 made the structures and vibrations, from starts that learned potentials proposed, and r²SCAN+rVV10, optB88-vdW and RPBE are single points on those structures. optB88-vdW is close kin to rev-vdW-DF2, so their agreement shows little, and RPBE has no dispersion, so it binds large fragments too weakly. A star marks what is adsorbed. Each fragment is alone in its cell on a clean face, where a film that grows is crowded and rough. Energies are electronic, with no zero-point energy unless they say so. The slab is Nb27Si60, with its lowest 45 atoms held, in a cell of 1.53 nm² by 27.5 Å, with a dipole correction. Its k-mesh is 2×2 shifted for structures and 3×3 shifted for energies, which are extrapolated from a Gaussian smearing of 0.2 eV. Each energy had a search for lower electronic states. rev-vdW-DF2's also tested for a magnet, and the other methods have spin only where it found one. Wavenumbers are with the slab held still, so by the reduced mass the stretch of a bond to one of its atoms is too low, by up to about half where that atom is much the lighter. Reactants and products are each at their lowest found, and apart, from runs that aren't among those timed here. For a metal complex that any cycle doses, a whole silane, H2, O2, O3 and N2O, that is only among the forms in which it lands from the gas. Free molecules and solids were relaxed in rev-vdW-DF2 too, in cells and meshes of their own, and each method has one cutoff for them and the slab. Atoms count as bonded within 1.22 times the sum of their covalent radii plus 0.1 Å, and hollows of different stacking aren't told apart.", "search": "The learned potential PET-MAD began 18 scans and 40 guesses with the bonds half made, and refined the lowest, which it also tried at 24 other places. Another learned potential climbed from 32 copies of the lowest tops. DFT tried 3 of the lowest paths, and a lower one may exist. Moves between sites and conformers are taken to be faster than the step. One calculator jumped between all these structures, which is the likely cause of any warning on its trajectory's energy.", "known_errors": ["Against 15 barriers of small molecules on Ru, Rh, Ir and NiAl, derived from measurements (three are those of functionals that match molecular beams, one of them RPBE), the mean absolute error was 0.41 eV (46% of the mean size) in rev-vdW-DF2, 0.50 (55%) in r²SCAN+rVV10, 0.35 (39%) in optB88-vdW and 0.16 (18%) in RPBE. On average rev-vdW-DF2 put the 7 from the gas 0.56 eV (77%) too low, the 5 splittings on the surface 0.29 eV (31%) too low and the 3 recombinations 0.28 eV (22%) too high. In rev-vdW-DF2, 29 differences between them of over 0.2 eV (0.87 on average) were 58% off, and 86% had the right sign. So rev-vdW-DF2 missed our pass mark (0.2 eV and 25%, with differences under 50% off and 85% right in sign). RPBE met it. Trends between faces are barely tested. No measured case had a halogen, a precursor or a large ligand, or was on Mo or a silicide.", "A random 162 steps were searched again on PET-MAD alone, about three times as hard and from another seed. In rev-vdW-DF2 its top was over 0.1 eV lower (about 14% of a typical barrier) in 24, and that much higher in 11. Only 10 of the lower ones were converged saddles that lead to the products, and those were at most 0.5 eV lower.", "As a test of the program alone, VASP made r²SCAN+rVV10 single points on the same structures for 1099 steps of smaller fragments without spin. Its barriers differed from our DFT code's by a mean 0.004 eV (0.6% of their mean size), and by at most 0.03."], "outcome": "The top is a saddle that was converged on DFT's forces, with a negative curvature along its mode. DFT relaxations from its two sides gave the structures before and after it. Those could stop at 0.05 eV/Å, so either may be a shelf and no true minimum.", "top_above_the_reactants_eV": {"rev-vdW-DF2": 0.34, "r²SCAN+rVV10": 0.43, "optB88-vdW": 0.39, "RPBE": 0.63, "range": "0.29 eV, 65% of their mean size (0.09 eV without RPBE)"}, "top_above_the_free_molecule_eV": {"rev-vdW-DF2": -0.1, "r²SCAN+rVV10": -0.01, "optB88-vdW": -0.16, "RPBE": 0.86, "range": "1.02 eV, 361% of their mean size (0.15 eV without RPBE)", "signs": "differ, but only by RPBE's"}, "reaction_energy_eV": {"rev-vdW-DF2": -1.33, "r²SCAN+rVV10": -1.26, "optB88-vdW": -1.2, "RPBE": -0.74, "range": "0.59 eV, 52% of their mean size (0.13 eV without RPBE)", "signs": "agree"}, "rates": {"about": "By transition-state theory, at kT/h over the highest in free energy of the top and the two sides, with no tunnelling, diffusion or count of equivalent paths. Where two fragments meet, a constant is per site, and is to be multiplied by both coverages. The adsorbate's atoms vibrate harmonically on a rigid slab, with imaginary modes and those under 50 cm⁻¹ raised to that, which understates the entropy of what is loosely bound.", "°C": [200, 300, 400], "forward": {"rev-vdW-DF2_zero_point_change_to_the_top_eV": -0.02, "rev-vdW-DF2_prefactor_over_the_top_at_300_°C_per_s": "2.4e+12", "log10_rate_constant_per_s": {"rev-vdW-DF2": [9.0, 9.6, 10.0], "r²SCAN+rVV10": [8.0, 8.8, 9.3], "optB88-vdW": [8.4, 9.1, 9.6], "RPBE": [5.9, 7.1, 7.9], "range": [3.1, 2.5, 2.1], "range_without_RPBE": [1.0, 0.8, 0.7]}}, "backward": {"rev-vdW-DF2_zero_point_change_to_the_top_eV": 0.0, "rev-vdW-DF2_prefactor_over_the_top_at_300_°C_per_s": "3.7e+12", "log10_rate_constant_per_s": {"rev-vdW-DF2": [-5.3, -2.2, 0.0], "r²SCAN+rVV10": [-5.6, -2.4, -0.2], "optB88-vdW": [-4.4, -1.5, 0.6], "RPBE": [-2.0, 0.5, 2.3], "range": [3.6, 2.9, 2.5], "range_without_RPBE": [1.2, 0.9, 0.8]}}, "from_the_gas": {"about": "Of an ideal gas that is trapped at every collision, and then either leaves or takes this step, on 15 sites a nm².", "collisions_per_site_and_s_at_10_Pa": [5500.0, 5000.0, 4600.0], "log10_chance_per_collision": {"rev-vdW-DF2": [-3.5, -3.5, -3.5], "r²SCAN+rVV10": [-4.5, -4.3, -4.1], "optB88-vdW": [-2.9, -3.0, -3.0], "RPBE": [-13.7, -11.9, -10.7], "range": [10.8, 8.9, 7.7], "range_without_RPBE": [1.6, 1.3, 1.1]}}}, "in_rev-vdW-DF2": {"apart": {"SiBrCl3*": "no bond to the slab", "Br*": "Br to 1 Nb and 1 Si", "SiCl3*": "Si to 1 Nb; Cl to 1 Nb"}, "along_the_path": {"before": {"eV_against_the_top_on_the_structures_mesh": -0.28, "parting_Si2–Br5_Å": 2.24, "bonded": "Br to 1 Nb"}, "top": {"eV_against_the_top_on_the_structures_mesh": 0.0, "parting_Si2–Br5_Å": 2.36, "bonded": "Br to 1 Nb"}, "after": {"eV_against_the_top_on_the_structures_mesh": -1.1, "parting_Si2–Br5_Å": 3.68, "bonded": "Si to 1 Si; Br to 1 Nb and 1 Si"}}, "at_the_top": {"bonds_to_the_slab_Å": {"Br5–Nb(s)": [2.86]}, "own_bonds_Å": {"Cl1–Si2": 2.08, "Si2–Cl3": 2.07, "Si2–Cl4": 2.07, "Si2–Br5": 2.36}, "bader_charge_e": -0.24, "bader_charges_e": {"Cl1": -0.71, "Si2": 2.47, "Cl3": -0.72, "Cl4": -0.71, "Br5": -0.56}, "work_function_eV": {"clean": 4.98, "with_it": 5.17}, "d_band_centre_of_the_bonded_atoms_when_clean_eV": 0.64, "largest_move_of_a_slab_atom_Å": 0.13, "wavenumbers_cm-1": "87i 20 30 42 52 66 108 119 135 159 196 266 442 497 549", "structure_Å": "Cl1 0.00 0.00 4.92; Si2 0.23 -0.48 2.91; Cl3 -1.08 -2.06 2.69; Cl4 2.25 -0.93 2.84; Br5 -0.54 1.62 2.12; Nb(s) -1.03 1.19 -0.66"}}, "notes": ["SiBrCl3* is taken as it lands from the gas, with no full bond from its Si to the slab. A form with one may be much lower, and may be the one in which it lands on another face.", "In RPBE the reactant lies above the free molecule at this structure, so that method's rates here mean little."], "run_times": ["a search for a fragment's poses with the learned potential PET-MAD (92 atoms): 534 s on 16 vCPUs (Intel Xeon).", "a search for a step's saddles with the learned potential PET-MAD (92 atoms): 1,613 s on 16 vCPUs (Intel Xeon).", "rev-vdW-DF2 search for a saddle and its ends in our DFT code, with the learned potential PET-MAD choosing the steps, 2 runs (92 atoms): 457 to 1,793 s each on 16 vCPUs (AMD EPYC, Intel Xeon).", "rev-vdW-DF2 relaxation of a slab in our DFT code (87 atoms): 33 s on 16 vCPUs (AMD EPYC).", "rev-vdW-DF2 single point on a slab in our DFT code, with a search for lower electronic states, 3 runs (87 to 92 atoms): 26 to 355 s each on 16 vCPUs (AMD EPYC).", "r²SCAN+rVV10 single point on a slab in our DFT code, with a search for lower electronic states, 2 runs (87 to 92 atoms): 123 to 167 s each on 16 vCPUs (AMD EPYC).", "optB88-vdW single point on a slab in our DFT code, with a search for lower electronic states, 2 runs (87 to 92 atoms): 52 to 63 s each on 16 vCPUs (AMD EPYC).", "RPBE single point on a slab in our DFT code, with a search for lower electronic states, 2 runs (87 to 92 atoms): 38 to 49 s each on 16 vCPUs (AMD EPYC).", "searches for saddles and their ends with a learned potential, and not DFT (92 atoms): 6 s on one shared H100.", "rev-vdW-DF2 force constants of an adsorbate by finite differences in our DFT code (92 atoms): 595 s on 16 vCPUs (AMD EPYC)."]}